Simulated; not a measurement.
{"formula": "Ta3WMn4", "space_group": "Pmmm", "property": "Bader charges", "method": {"name": "r²SCAN, with Bader's analysis of the density", "program": "our DFT code", "known_error": "In our tests on over 100 crystals, our DFT code's and VASP's mean charges of an element differed by 0.01 e in the median, and by about 0.3 e at most, in perchlorates, where our DFT code's match a calculation with all the electrons."}, "notes": ["Sites are numbered by element in the order of the structure's list, and are given only where an element's atoms differ by 0.05 e or more.", "A Bader charge is not an oxidation state: in a salt it's usually smaller, and in an alloy it also counts how the atoms share the space.", "Our own script averages the atoms' charges, and gives any maximum of the density on a bond between two like atoms of a non-metal or metalloid to those atoms.", "Electrons between the atoms, as in an electride, count as an atom's unless the density has a maximum there.", "The values leave out spin–orbit coupling."], "values": {"mean_charges_e": {"Ta": 0.79, "W": -0.06, "Mn": -0.58}, "charges_of_unlike_sites_e": {"Ta1": 0.74, "Ta2": 0.82, "Mn1": -0.74, "Mn2": -0.42, "Mn3": -0.58}, "mean_basin_volumes_Å3": {"Ta": 14.2, "W": 16.4, "Mn": 13.0}}, "structure": {"cell": {"a": 3.027, "b": 4.284, "c": 8.562}, "sites": [["Ta", "1a", 0, 0, 0], ["Ta", "2r", 0, 0.5, 0.2517], ["W", "1c", 0, 0, 0.5], ["Mn", "1f", 0.5, 0.5, 0], ["Mn", "1h", 0.5, 0.5, 0.5], ["Mn", "2s", 0.5, 0, 0.2554]], "relaxed_in": "r²SCAN", "starting_structure": "a calculated one from the Alexandria database"}, "ground_state": {"method": "r²SCAN", "program": "our DFT code", "energy_above_hull_meV_per_atom": 74, "magnetic_order": "none"}, "run_times": {"this_property": ["Our DFT code, r²SCAN single point with Bader charges (8 atoms, 800 k-points): 54 s on 4 vCPUs (Intel Xeon)."]}}